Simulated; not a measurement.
{"formula": "Ba8SrMg2", "space_group": "C2/m", "property": "Bader charges", "method": {"name": "r²SCAN, with Bader's analysis of the density", "program": "our DFT code", "known_error": "In our tests on over 100 crystals, our DFT code's and VASP's mean charges of an element differed by 0.01 e in the median, and by about 0.3 e at most, in perchlorates, where our DFT code's match a calculation with all the electrons."}, "notes": ["Sites are numbered by element in the order of the structure's list, and are given only where an element's atoms differ by 0.05 e or more.", "A Bader charge is not an oxidation state: in a salt it's usually smaller, and in an alloy it also counts how the atoms share the space.", "Our own script averages the atoms' charges, and gives any maximum of the density on a bond between two like atoms of a non-metal or metalloid to those atoms."], "caution": "Some of these results are doubtful; see the notes after them.", "structure": {"cell": {"a": 20.601, "b": 6.448, "c": 10.098, "beta": 113.35}, "sites": [["Ba", "4i", 0.1205, 0, 0.4818], ["Ba", "4i", 0.1904, 0, 0.9505], ["Ba", "4i", 0.34, 0, 0.758], ["Ba", "4i", 0.4451, 0, 0.2686], ["Sr", "2a", 0, 0, 0], ["Mg", "4i", 0.2799, 0, 0.3446]], "relaxed_in": "r²SCAN", "starting_structure": "a calculated one from the Alexandria database"}, "values": {"mean_charges_e": null}, "ground_state": {"method": "r²SCAN", "program": "our DFT code", "energy_above_hull_meV_per_atom": 48, "magnetic_order": "ferromagnetic", "kind_of_order_is_decided_in_this_method": false}, "notes_on_the_results": {"notes": ["A run for this analysis departs from the ground state's: a moment differs by 0.89 μB. So one of the two isn't converged, or they are in different states. For that reason its figures, which follow, don't count as the crystal's values.", "Bader charges, in e, as each element's mean: Ba +0.47, Sr −0.55 and Mg −1.62.", "Where an element's atoms differ, their charges by site are: Ba1 +0.63, Ba2 +0.21, Ba3 +0.63 and Ba4 +0.41.", "The atoms' regions have mean volumes, in Å³, of: Ba 51.4, Sr 76.6 and Mg 64.1.", "The remaining notes are on the crystal's structure and ground state.", "The magnetic order is undecided, since the lowest states are too close to rank with confidence. DFT often gives a metal weak moments that the real one lacks, so this one's may not be real."]}, "run_times": {"this_property": ["Our DFT code, r²SCAN single point with Bader charges, 2 runs (11 atoms, 160 k-points, spin-polarised): 5.0 to 19 min each on 16 vCPUs (AMD EPYC)."]}}